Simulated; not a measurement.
{"formula": "Ba2Bi2O2Se3", "space_group": "C2/m", "property": "electronic permittivity and Born charges", "method": {"name": "HSE06 perturbation theory, with the ions held, on the structure from r²SCAN+rVV10", "program": "dft", "known_error": "In our tests of HSE06 on 19 crystals without moments, the electronic permittivity was typically 2% from the measured one, and at worst 35% too low."}, "notes": ["Those differ slightly, which adds to the error of any difference between the runs, and can by itself fail a check.", "The indices and the reflectance, at normal incidence, hold well below the gap and above the vibrations, and the polarisability is by Clausius and Mossotti's relation. A single permittivity is a mean over directions, and the single index and the reflectance follow from the mean electronic permittivity. The principal indices are listed lowest first, and the birefringence is their spread.", "Tensors have x along a and y in the plane of a and b, and a Born tensor is that of the atom at its site's listed position, with a row for each direction of the field. An element's sites are numbered in the structure's order.", "The structure's stability wasn't tested in HSE06.", "The values leave out spin–orbit coupling.", "The remaining notes are on the crystal's structure and ground state.", "Without spin–orbit coupling, the gap in r²SCAN+rVV10 of a compound of Pb, Bi or Po can be far wider than the real one, as it is in PbTe and Bi₂Te₃.", "With spin–orbit coupling a gap in r²SCAN+rVV10 is usually too narrow, so it needn't be nearer the real one than the gap without."], "values": {"electronic_permittivity": 7.89, "refractive_index": 2.81, "principal_refractive_indices": [2.222, 2.875, 3.236], "birefringence": 1.014, "reflectance_below_the_gap": 0.226, "electronic_polarisability_Å3_per_formula_unit": 39.4, "electronic_permittivity_tensor": [[7.2, 0, 1.55], [0, 10.5, 0], [1.55, 0, 6.0]], "born_charges_e": [{"site": "Ba", "mean": 3.03, "tensor": [[2.82, 0, 0.63], [0, 2.84, 0], [0.07, 0, 3.41]]}, {"site": "Bi", "mean": 4.67, "tensor": [[4.07, 0, 0.43], [0, 6.81, 0], [0.65, 0, 3.13]]}, {"site": "O", "mean": -2.7, "tensor": [[-2.51, 0, 0.49], [0, -2.39, 0], [0.74, 0, -3.19]]}, {"site": "Se1", "mean": -3.5, "tensor": [[-3.26, 0, -1.05], [0, -5.05, 0], [-1.48, 0, -2.18]]}, {"site": "Se2", "mean": -3.25, "tensor": [[-2.74, 0, -1.02], [0, -4.73, 0], [-0.72, 0, -2.26]]}]}, "structure": {"cell": {"a": 13.905, "b": 4.18, "c": 9.781, "beta": 123.6}, "sites": [["Ba", "4i", 0.0989, 0, 0.3963], ["Bi", "4i", 0.3135, 0, 0.8668], ["O", "4i", 0.3138, 0, 0.6543], ["Se", "2a", 0, 0, 0], ["Se", "4i", 0.3611, 0, 0.2709]], "relaxed_in": "r²SCAN+rVV10", "starting_structure": "a measured one from the Crystallography Open Database"}, "ground_state": {"method": "r²SCAN+rVV10", "program": "dft", "energy_above_hull_meV_per_atom": 0, "magnetic_order": "none"}, "notes_on_the_results": {"notes": ["The remaining notes are on the crystal's structure and ground state.", "The crystal's relaxation began in space group P2_1/c with 18 atoms in the primitive cell, and ended within 0.03 Å of the higher symmetry of space group C2/m."]}, "run_times": {"this_property": ["HSE06 single point (9 atoms, 24 k-points): 13 s on 16 vCPUs (AMD EPYC).", "HSE06 DFPT permittivity and Born charges with their ground state (9 atoms, 24 k-points): 16 min on 16 vCPUs (AMD EPYC).", "HSE06 DFPT permittivity and Born charges with their ground state (9 atoms, 81 k-points, 576-point k-mesh for the field's response in a reduced basis, 12-point k-mesh for the exact exchange in that response): 78 min on 32 vCPUs (Intel Xeon).", "r²SCAN DFPT permittivity and Born charges with their ground state (9 atoms, 24 k-points): 38 s on 16 vCPUs (AMD EPYC).", "r²SCAN DFPT permittivity and Born charges with their ground state (9 atoms, 81 k-points, further k-points of its own for the field's response): 65 s on 16 vCPUs (AMD EPYC).", "Together these used 46 vCPU-hours."]}}